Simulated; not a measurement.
{"formula": "CoGa2TeO8", "space_group": "Cmmm", "property": "magnetocrystalline anisotropy and orbital moments", "method": {"name": "r²SCAN with spin–orbit coupling, by second variation with a local stand-in for r²SCAN's exchange–correlation kernel in the spins' response", "program": "dft", "known_error": "Our tests hardly cover such a crystal, and so don't give its error."}, "notes": ["These values belong to the calculated collinear order, which may well not be the real one, and another order would have others.", "In the calculated order, spins are opposed in half of the Co–Co pairs at 4.52 Å and in all at 5.91 Å. The real crystal's pattern can be another.", "Orbital moments are means over a site's atoms, within atomic spheres, in second variation, and positive where parallel to the atom's spin.", "The finest k-mesh has 648 points, with 136 empty bands and a smearing of 0.05 eV.", "The anisotropy is for 0 K, and includes the dipolar energy. We haven't tested the orbital moments against measurements.", "An element's sites are numbered as they come in the structure.", "The remaining notes are on the crystal's structure and ground state.", "In our tests on oxides, the gap in r²SCAN with a U missed measured ones by 0.5 eV on average, and was about as often too wide as too narrow.", "r²SCAN+U can choose the wrong magnetic order, or give one to a crystal that really has none."], "caution": "Some of these results are doubtful; see the notes after them.", "values": {"anisotropy_constant_MJ_per_m3": 0.0094, "anisotropy_energy_meV_per_magnetic_atom": 0.0071, "easy_axis": "c", "hard_axis": "a", "direction_is_clear_of_the_known_error": false, "orbital_moments_μB": {"spins along c": {"Co": 0.026, "O1": 0.004}, "spins along b": {"Co": 0.005, "O1": 0.0}}}, "structure": {"cell": {"a": 6.236, "b": 6.533, "c": 5.905}, "sites": [["Co", "2a", 0, 0, 0], ["Ga", "4l", 0, 0.5, 0.2408], ["Te", "2d", 0, 0, 0.5], ["O", "4g", 0.2942, 0, 0], ["O", "4h", 0.3064, 0, 0.5], ["O", "8n", 0, 0.1882, 0.2475]], "relaxed_in": "r²SCAN+U (U = 2.3 eV on Co)", "starting_structure": "a guess, made by putting other elements into a known structure and scaling its cell"}, "ground_state": {"method": "r²SCAN+U", "program": "dft", "energy_above_hull_meV_per_atom": 73, "magnetic_order": "antiferromagnetic"}, "notes_on_the_results": {"notes": ["These values may be far off, even in sign, since it is an insulator whose Co has 3 of one spin's d orbitals, and 2 of the other's, over 80% full.", "Spin–orbit coupling is added to the collinear state by second variation. In r²SCAN the spin moments within atomic spheres are Co ±0.69, O1 ±0.13 μB. This calculation leaves out the U, so its moments and gap differ from the ground state's. Without spin–orbit coupling, and on a rough k-mesh, the gap is about 0.7 eV.", "The easiest direction comes out as c. Spins along b cost 0.0071 meV per magnetic atom more, and along a, the hardest, 0.1787. The barrier between the first two is K = 0.0094 MJ/m³, to within about 0.0001 from the k-points and their smearing. K is less than semilocal functionals usually miss by in an insulator, so which direction is easier isn't settled. The order has less symmetry than the crystal, and this is for the domain whose spins are reversed by the shortest step along [1 −1 0] and kept by that along [110].", "In meV per magnetic atom, the energy along b less that along c is made of +0.0073 from spin–orbit coupling in second variation and −0.0003 from the dipolar fields of every atom's moment, an anion's too (without a sample's shape). Half the change in each element's spin–orbit energy is Co +0.0178, Ga +0.0040, Te +0.0040, O −0.0162. That splits what two elements cause together equally between them, and would add up to the first part if second order were exact.", "The elements' parts nearly cancel, so second variation may be far off a self-consistent result."]}, "run_times": {"this_property": ["r²SCAN single point with force-theorem magnetic anisotropy, 3 runs (24 atoms, spin-polarised): from 36 s (45 k-points) to 3.1 min (81 k-points, 648-point k-mesh for the non-self-consistent bands) on 16 vCPUs (AMD EPYC), summing to 4.5 min.", "pymatgen, Ewald sums of magnetic dipoles: 1 s on 4 vCPUs (Intel Xeon).", "Together these used 72 vCPU-minutes."]}}